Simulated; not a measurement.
{"formula": "MgAgGa", "space_group": "P-62m", "property": "relaxed structure and formation energy", "method": {"name": "r²SCAN", "program": "dft", "known_error": "On alloys and other crystals with few anions or none in our tests, it missed measured formation enthalpies by 0.05 eV per atom and volumes by 1.5% on average. Its competing phases and elements may have used any of our builds. Put on one zero, their energies agreed within 0.13 meV per atom in nine of ten, but about one magnetic run in fifty ended in another state."}, "notes": ["A learned potential took the relaxation's first steps, and DFT finished it. No distortion of lower symmetry was looked for, except any that an order of spins or orbitals brings, so the crystal may be unstable against one.", "The hull is built from a list of measured and predicted phases of these elements, in the same method. Most of those were relaxed by a learned potential and then loosely by DFT, which in a few left the potential's cell as it was.", "In our tests the cohesive energies of 22 transition metals missed by 0.4 eV per atom on average, and a compound carries its elements' errors in proportion.", "The states at the Fermi level are averaged over about 0.1 eV.", "A label such as Ag1 counts that element's sites, in the structure's order.", "The formation energy is relative to hcp Mg, fcc Ag and α-Ga."], "caution": "Some of these results are doubtful; see the notes after them.", "structure": {"cell": {"a": 7.673, "c": 3.121}, "sites": [["Mg", "3f", 0.3689, 0, 0], ["Ag", "1a", 0, 0, 0], ["Ag", "2d", "1/3", "2/3", 0.5], ["Ga", "3g", 0.7033, 0, 0.5]], "relaxed_in": "r²SCAN", "before_relaxation": {"source": "a calculated one from the Open Quantum Materials Database", "space_group": "P-62m", "cell": {"a": 7.637, "c": 3.235}, "sites": [["Mg", "3f", 0.373, 0, 0], ["Ag", "1a", 0, 0, 0], ["Ag", "2d", "1/3", "2/3", 0.5], ["Ga", "3g", 0.7078, 0, 0.5]]}}, "values": {"formation_energy_eV_per_atom": -0.156, "energy_above_hull_meV_per_atom": 0, "cohesive_energy_eV_per_atom": 2.63, "band_gap_eV": 0.0, "states_at_fermi_level_per_eV_per_atom": 0.27, "unenhanced_sommerfeld_coefficient_mJ_per_K2_per_mol_of_atoms": 0.63, "density_g_per_cm3": 6.32, "volume_Å3_per_atom": 17.68, "magnetic_order": "none", "dimensions_of_bonding": 3, "is_polar": false, "nearest_neighbours_Å": {"Ag–Ga": 2.71, "Mg–Ag": 2.83}, "neighbours": {"Mg": "5 Ag (1 at 2.83 and 4 at 2.89 Å), 6 Ga (2 at 3.00 and 4 at 3.03 Å) and 2 Mg at 3.12 Å", "Ag1": "6 Ga at 2.76 Å, 3 Mg at 2.83 Å and 2 Ag at 3.12 Å", "Ag2": "3 Ga at 2.71 Å, 6 Mg at 2.89 Å and 2 Ag at 3.12 Å", "Ga": "4 Ag (2 at 2.71 and 2 at 2.76 Å), 6 Mg (2 at 3.00 and 4 at 3.03 Å) and 2 Ga at 3.12 Å [anticuboctahedron]"}, "lowest_mixture_of_other_formulas": [{"formula": "Mg2Ga5", "space_group": "I4/mmm", "share_of_atoms": 0.467, "formation_energy_eV_per_atom": -0.137, "structure_is_from": "the Materials Project"}, {"formula": "MgAg", "space_group": "Pm-3m", "share_of_atoms": 0.267, "formation_energy_eV_per_atom": -0.211, "structure_is_from": "the Materials Project"}, {"formula": "MgAg3", "space_group": "Cmcm", "share_of_atoms": 0.267, "formation_energy_eV_per_atom": -0.13, "structure_is_by_analogy": true}], "energy_above_that_mixture_meV_per_atom": -1}, "notes_on_the_results": {"notes": ["Learned potentials relaxed some other structures of this formula and put them higher, and DFT didn't calculate them, so one may still be lower. The nearest is in space group Amm2, and is estimated to lie about 25 meV per atom higher.", "The relaxed crystal is itself among the listed phases, one built by analogy with a form of MgAuGa.", "No lower state came from starting with parallel spins."]}, "run_times": {"relaxation_and_ground_state": ["The learned potential PET-MAD, first guess at the structure, which DFT may not use (9 atoms): 16 s on 4 vCPUs (AMD EPYC).", "r²SCAN single point, 5 runs (9 atoms): from 9 s (275 k-points, light settings) to 22 s (784 k-points) on 4 vCPUs (AMD EPYC), summing to 73 s.", "r²SCAN relaxation (9 atoms, 300 k-points, 5 steps): 22 s on 4 vCPUs (AMD EPYC).", "r²SCAN relaxation (9 atoms, 784 k-points, 5 steps): 17 s on 16 vCPUs (AMD EPYC).", "r²SCAN single point with band energies (9 atoms, 325 k-points, bands at 152 k-points): 11 s on 16 vCPUs (AMD EPYC).", "Together these used 15 vCPU-minutes."]}}